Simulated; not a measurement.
{"formula": "Y2ScNi", "space_group": "Pnma", "property": "optical response and colour of a metal", "method": {"name": "r²SCAN", "program": "dft", "known_error": "In our tests on 21 metals, its reflectance near 633 nm missed the measured one by 4 percentage points in the median, but by 19 to 28 in copper, TiN and AuAl₂, and in an earlier test by 38 in VN."}, "notes": ["The spectrum is that of independent particles, without local fields or spin–orbit coupling. The free electrons' damping isn't calculated, but taken as 0.1 eV. The transitions between bands are smeared by 0.1 eV, and their lifetimes, which would smooth peaks and dips, are left out.", "A reflectance is a flat surface's at normal incidence, and the colour is that of its mirror reflection in daylight. They and ε are means over polarisations. The film is free-standing and has that mean ε, and the sunlight is AM1.5G. The sphere is far smaller than the wavelength, and a value for a range is a mean over photon energy.", "The lowest plasmon is taken as the first energy at which ε₁ rises through zero with an ε₂ under 2, or under 5 if that zero is sharp. The strongest peak of energy loss can lie far higher. Over 8 eV ε₁ often grazes zero, so the plasmon can be many eV wide, and another zero could have counted. Its energy hasn't been tested against measurement."], "structure": {"cell": {"a": 6.675, "b": 9.362, "c": 6.257}, "sites": [["Y", "8d", 0.1869, 0.0658, 0.1846], ["Sc", "4c", 0.0445, 0.25, 0.6421], ["Ni", "4c", 0.3973, 0.25, 0.4798]], "relaxed_in": "r²SCAN", "starting_structure": "a calculated one from the Alexandria database"}, "values": {"unscreened_plasma_energy_of_free_electrons_eV": 1.77, "least_unscreened_plasma_energy_over_polarisations_eV": 1.54, "polarisation_of_plasmon_and_onset": "along a", "lowest_plasmon_eV": 12.35, "interband_onset_eV": null, "reflectance_percent": {"450 nm": 53, "550 nm": 51, "633 nm": 52, "650 nm": 52}, "permittivity_at_633_nm": {"ε1": 0.05, "ε2": 17}, "interband_ε2": {"0.5 eV": 58, "0.75 eV": 40, "1 eV": 31, "1.25 eV": 25, "1.5 eV": 24, "2 eV": 17, "3 eV": 12, "5 eV": 4.6}, "colour_CIELAB": {"L*": 77, "a*": 0, "b*": -2, "C*": 2}, "sunlight_absorbed_by_an_opaque_piece_percent": 44, "daylight_through_a_10_nm_film_percent": 26, "width_of_hyperbolic_range_eV": 0.0, "absorption_of_a_small_sphere_in_water_um2_per_um3": {"400 to 700 nm": 17, "700 to 1350 nm": 5.6}, "mean_interband_ε2_from_800_to_2500_nm": 34}, "ground_state": {"method": "r²SCAN", "program": "dft", "energy_above_hull_meV_per_atom": 35, "magnetic_order": "none"}, "notes_on_the_results": {"notes": ["The free electrons' plasma energy is 1.77 eV (1.9 along a, 1.5 along b and 1.8 along c). The plasmon is given for light polarised along a, where the crystal conducts best. That polarisation's ε₁ first rises through zero at 0.36 eV, but with an ε₂ of 83 that is too damped to count as a plasmon. The lowest zero that is sharp, or has little loss, is the plasmon at 12.35 eV.", "Up to 8 eV, the mean ε₂ of the transitions between bands has a local peak of 3.6 at 7.2 eV. For light polarised along a, the ε₂ of the transitions between bands is already over 1 at 0.3 eV, the lowest energy that is looked at, so no onset is given. A clear window, in which it stays under 1 just above the plasmon, is looked for only where the plasmon lies under 5 eV.", "At 633 nm, by axis, ε is −0.62 + 18i along a, −1.9 + 17i along b and 2.6 + 17i along c. Depending on the polarisation, it reflects 53% along a, 53% along b and 49% along c, a contrast of 4 points.", "The absorption of a small sphere of it in water has no strong, clear peak between 0.5 and 5 eV, but rises to 105 μm² per μm³ by 5 eV. The sphere's plasmon needs ε₁ near −3.5 and a small ε₂.", "From 6.47 eV to 7.39 eV, ε₁ is negative for one polarisation and positive for another, and that is the widest of several such stretches. But to count as hyperbolic it has to be larger in size than ε₂ in both, and no such range is 0.05 eV wide. Within that stretch it comes nearest at 6.76 eV, where ε is −1.2 + 3.1i along a, 0.43 + 3.2i along b and −0.20 + 3.2i along c."]}, "run_times": {"this_property": ["r²SCAN single point with independent-particle optics (16 atoms, 150 k-points, 75-point k-mesh for the optics, 293 bands, k·p interpolation between the k-points): 3.5 min on 4 vCPUs (AMD EPYC)."]}}